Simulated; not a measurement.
{"defect": "interstitial F", "place": "1.7 Å from the electrode's outer plane at interface 1", "stack": "amorphous SiO₂ between TaN(001) electrodes with 4.0 more O per nm²", "series": ["Interstitial F, in a stack of amorphous SiO₂ between TaN(001) electrodes with 4.0 more O per nm², by its depth", "Interstitials at interface 1, in a stack of amorphous SiO₂ between TaN(001) electrodes with 4.0 more O per nm², by the element", "Interstitial F at the interface, for amorphous SiO₂ between electrodes, by the electrode"], "model": "The clean cell has 281 atoms and an area of 126 Å², with sides of 11.2 and 11.2 Å. It repeats the electrode and the oxide with no vacuum, so it's a shorted capacitor with two interfaces, whose outer planes of metal are 19.9 Å apart. The electrode is 5 atomic planes of stoichiometric rock-salt TaN(001). It has r²SCAN's lattice. The oxide has 5 O atoms beyond its formula for each interface. The learned potential PET-MAD melted the oxide and cooled it over 19 ps to its bulk's density, with springs that kept the electrode whole, the silica fully bonded and the layers from mixing. r²SCAN took the lowest of 3 such stacks, tried 28 local disturbances on it (none of the last round lowered it by over 0.06 eV), and relaxed its atoms and period. It is one model, and a real interface has many structures. A barrier comes from a straight line through the oxide's inner potentials, extended towards the metal, though in a glass they can bend. ", "method": "Plane-wave PAW DFT, with waves that fade out about a cutoff of 510 eV and end at 561, a shifted 2×2×1 k-mesh and 0.2 eV of Gaussian smearing, extrapolated to none. The meta-GGA r²SCAN relaxed all the atoms. The screened hybrid HSE06, the meta-GGA LAK and the GGA PBEsol are single points on its structures. Each functional's last run had a search for lower electronic states, and a free spin unless a note says otherwise. A hybrid gives the oxide the widest gap of these, and is the least suited to the metal. The learned potential PET-MAD tried it in 14 voids of this region, and relaxed 30 more starts around the best. r²SCAN relaxed 3 of the resulting forms. Before r²SCAN's lowest form was chosen, another learned potential relaxed 64 distortions of the best so far, which gave no new form to try. The lattice is the clean stack's. Every formation energy includes r²SCAN's step to a 4×4×1 mesh, which is +0.01 eV. The oxide's band edges are its bulk's in the same functional, lined up by the potential at its inner atoms. A glass's lie in the tails of its bands. The cell is neutral, so any charge on the defect comes from the electrodes, whose Fermi level sets it. Every value is for this cell's 8.0 × 10¹³ defects per cm², with no correction to a lone defect. Inside the oxide that density favours smaller charges, lowers a positive defect's levels and raises a negative one's. No value has vibrations or temperature.", "known_errors": "Against 10 measured barriers for electrons, in stacks with stoichiometric interfaces, HSE06 was 1.34 eV off on average (42% of their size), mostly too low. That failed our check, as it did no better between like cases than predicting no change. Against 8 measured barriers for electrons, in stacks with oxidised interfaces, HSE06 was 0.80 eV off on average (25% of their size), mostly too low. That failed our check, as it did no better between like cases than predicting no change. A defect's shift of the barrier had the measured sign in 9 of 9 cases in HSE06, as a median over sites, though 7 of those medians were under 0.1 eV. No formation energy or size of a shift was checked. Where this model's barriers differ from a real gate's, a defect inside the oxide can take another charge there, and its energy differs by about its charge times that. In r²SCAN, doubling the cell's area (at one k-point) lowered the formation energies of charged defects inside the oxide by 0.07 to 0.21 eV in HfO₂ (four cases, averaging 3.5% of their mean size) and by 0.4 to 0.5 eV in SiO₂ (three, 23%). It moved two in amorphous Al₂O₃ by −0.1 and +0.7 eV, the second of which had rebuilt the small cell's glass, and two at an interface by up to 0.06 eV. A harder search, from other random starts, agreed within 0.02 eV in 22 of 23 sampled cases, and lowered one O vacancy in a glass by 1.4 eV (23%). Both used only PET-MAD. Further starts from another learned potential lowered 5 of 50 cases by over 0.1 eV, by a median of 0.4 eV (19%) and up to 4.8, and the method says whether this case had those. No search annealed, so a lower form can still be missed, above all in a glass.", "conventions": "A formation energy exchanges atoms with F₂ molecules. Edges and peaks count from the Fermi level, and the near atoms' places from the defect, with z rising through the oxide from interface 1 to 2. The barrier runs from the Fermi level to the oxide's conduction edge. The bands' shift fades towards a far electrode because the two are shorted. The barrier's shift follows that of the bands back to the nearer interface, and a positive one raises the electrode's effective work function. A peak is one in the density of Kohn–Sham states on the oxide's atoms near the defect, between −5 and +2.8 eV, and isn't a charge transition level. An orbital of both spins that lay wholly on those atoms would count as two states.", "formation_energy_eV": {"HSE06": -4.07, "LAK": -4.41, "r²SCAN": -4.28, "PBEsol": -3.94}, "electron_barrier_of_the_clean_interface_eV": {"HSE06": 3.34, "LAK": 2.73, "r²SCAN": 3.01, "PBEsol": 2.63}, "shift_of_that_barrier_eV": {"HSE06": 0.28, "LAK": 0.27, "r²SCAN": 0.25, "PBEsol": 0.23}, "agreement_of_the_functionals": {"formation_energy": "the same sign in all, with a spread of 0.47 eV, or 11% of its mean size", "shift_of_the_barrier": "the same sign in all, with a spread of 0.05 eV, or 19% of its mean size"}, "relaxed_structure": {"r²SCAN": {"bonds_angstrom": {"F282": {"Ta128": 1.91}}, "largest_move_of_a_host_atom_angstrom": {"within 5 Å": 0.45, "beyond": 0.4}, "near_atoms_angstrom": {"F282": [0.0, 0.0, 0.0], "Ta128": [0.04, 0.46, -1.85], "O219": [0.36, 1.84, 1.43], "Si161": [-1.24, 1.53, 1.53], "O248": [-1.83, 0.03, 1.86], "N108": [0.48, -1.82, -1.95], "O199": [-1.78, -2.04, 0.14], "N127": [-2.1, -0.06, -1.92], "O218": [2.4, -1.55, 0.0], "O138": [0.61, -2.03, 2.02], "N121": [-0.16, 2.56, -1.46], "O192": [-2.15, 2.02, 0.28], "N120": [2.27, 0.72, -1.84], "Si253": [2.1, -1.5, 1.57], "Si238": [-2.69, -1.13, 1.14], "O274": [2.45, -0.01, 2.01], "Ta119": [-1.56, -2.29, -1.75]}}}, "electrons": {"HSE06": {"oxide_edges_nearest_the_defect_in_the_clean_stack_eV": {"valence": -4.13, "conduction": 3.34}, "those_edges_as_the_layer_of_defects_shifts_them_eV": {"valence": -3.95, "conduction": 3.52}, "peaks_that_it_adds_in_that_gap": "none found", "bader_electrons_gained_by_the_electrode": -0.53, "bader_charges": {"F282": -0.73, "Ta128": 2.26}, "their_changes_from_the_clean_stack": {"Ta128": 0.5}, "spin_on_the_near_atoms_muB": 0.0, "shift_of_the_oxide's_bands_eV_by_distance_from_that_interface": {"4 Å": 0.18, "8 Å": 0.18, "10 Å": 0.12, "13 Å": 0.08, "16 Å": 0.01}}, "LAK": {"oxide_edges_nearest_the_defect_in_the_clean_stack_eV": {"valence": -3.49, "conduction": 2.73}, "those_edges_as_the_layer_of_defects_shifts_them_eV": {"valence": -3.33, "conduction": 2.88}, "peaks_that_it_adds_in_that_gap": "none found", "bader_electrons_gained_by_the_electrode": -0.53, "bader_charges": {"F282": -0.73, "Ta128": 2.32}, "their_changes_from_the_clean_stack": {"Ta128": 0.53}, "spin_on_the_near_atoms_muB": 0.0, "shift_of_the_oxide's_bands_eV_by_distance_from_that_interface": {"4 Å": 0.16, "8 Å": 0.17, "10 Å": 0.12, "13 Å": 0.08, "16 Å": 0.01}}, "r²SCAN": {"oxide_edges_nearest_the_defect_in_the_clean_stack_eV": {"valence": -3.36, "conduction": 3.01}, "those_edges_as_the_layer_of_defects_shifts_them_eV": {"valence": -3.2, "conduction": 3.16}, "peaks_that_it_adds_in_that_gap": "none found", "bader_electrons_gained_by_the_electrode": -0.51, "bader_charges": {"F282": -0.71, "Ta128": 2.22}, "their_changes_from_the_clean_stack": {"Ta128": 0.49}, "spin_on_the_near_atoms_muB": 0.0, "shift_of_the_oxide's_bands_eV_by_distance_from_that_interface": {"4 Å": 0.16, "8 Å": 0.17, "10 Å": 0.11, "13 Å": 0.07, "16 Å": 0.01}}, "PBEsol": {"oxide_edges_nearest_the_defect_in_the_clean_stack_eV": {"valence": -3.0, "conduction": 2.63}, "those_edges_as_the_layer_of_defects_shifts_them_eV": {"valence": -2.86, "conduction": 2.77}, "peaks_that_it_adds_in_that_gap": "none found", "bader_electrons_gained_by_the_electrode": -0.49, "bader_charges": {"F282": -0.68, "Ta128": 2.1}, "their_changes_from_the_clean_stack": {"Ta128": 0.45}, "spin_on_the_near_atoms_muB": 0.0, "shift_of_the_oxide's_bands_eV_by_distance_from_that_interface": {"4 Å": 0.14, "8 Å": 0.15, "10 Å": 0.1, "13 Å": 0.07, "16 Å": 0.01}}}, "run_times": ["survey of an interstitial's places with the learned potential PET-MAD (282 atoms): 203 s on 16 vCPUs (AMD EPYC).", "search of the defect's forms with the learned potential PET-MAD (282 atoms): 503 s on 16 vCPUs (AMD EPYC).", "relaxation with r²SCAN, 5 runs (281 to 282 atoms): 135 to 2,778 s each on 16 vCPUs (AMD EPYC, Intel Xeon 6975P-C, Intel Xeon Platinum 8488C).", "single point with r²SCAN, 4 runs (281 to 282 atoms): 427 to 2,061 s each on 32 vCPUs (AMD EPYC, AMD EPYC 9755).", "relaxations with a learned potential, and not DFT (282 atoms): 13 s on one shared H100.", "single point with HSE06 (281 atoms): 192 s on one H200.", "run in the DFT code that needed a larger machine (282 atoms): 3,923 s on 60 vCPUs (Intel Xeon).", "single point with HSE06 (282 atoms): 255 s on one H100.", "single point with LAK, 2 runs (281 to 282 atoms): 858 to 2,615 s each on 32 vCPUs (AMD EPYC, AMD EPYC 9755).", "single point with PBEsol, 2 runs (281 to 282 atoms): 390 to 744 s each on 32 vCPUs (AMD EPYC)."]}